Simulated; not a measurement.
{"formula": "K3Ag2PuBr9", "space_group": "C2/m", "property": "plasma frequency and Fermi velocity", "method": {"name": "r²SCAN+U (U = 1 eV on Pu)", "program": "The DFT code and BoltzTraP2 26.3.1", "known_error": "In our tests on 28 metals, its plasma frequencies missed the measured ones by 13% in the median and were mostly too high, most of all in the magnets Fe and FeSn, at 1.7 and 2.6 times the measured."}, "notes": ["BoltzTraP2 interpolated the bands from 2257 irreducible k-points. The sums over the Fermi surface are at 300 K, without spin–orbit coupling. The plasma frequency is Drude's, unscreened. All electrons are taken to have one mean free path λ, which isn't calculated. Correlations that make electrons heavier are left out.", "In reality an actinide's 5f bands are much changed by spin–orbit coupling and by correlation, which are left out, so these figures are only a rough guide wherever those bands reach the Fermi level.", "These figures depend on the U, and this method can leave a real Mott insulator metallic.", "These are the figures of the magnetic order that is given, and can change much with that order.", "The remaining notes are on the crystal's structure and ground state.", "An order of f orbitals can distort a crystal far more here than it really does.", "r²SCAN+U can choose the wrong magnetic order, or give one to a crystal that really has none."], "caution": "The crystal's structure or ground state is in some doubt; see the notes after the results.", "values": {"plasma_frequency_eV": 0.64, "rms_fermi_velocity_1e5_m_per_s": 1.16, "resistivity_times_mean_free_path_1e-16_ohm_m2": 161, "lowest_plasma_frequency_eV": 0.47, "highest_plasma_frequency_eV": 0.74, "resistivity_times_mean_free_path_along_best_axis_1e-16_ohm_m2": 124, "resistivity_times_mean_free_path_along_worst_axis_1e-16_ohm_m2": 294, "spin_polarisation_of_current_percent": 95}, "structure": {"cell": {"a": 12.881, "b": 8.035, "c": 9.702, "beta": 92.39}, "sites": [["K", "2a", 0, 0, 0], ["K", "4i", 0.3302, 0, 0.2627], ["Ag", "4i", 0.3286, 0, 0.8349], ["Pu", "2c", 0, 0, 0.5], ["Br", "2b", 0, 0.5, 0], ["Br", "4e", 0.25, 0.25, 0], ["Br", "4i", 0.2141, 0, 0.5868], ["Br", "8j", 0.0445, 0.2395, 0.3012]], "relaxed_in": "r²SCAN+U (U = 1 eV on Pu)", "starting_structure": "a calculated one from the Alexandria database"}, "ground_state": {"method": "r²SCAN+U", "program": "dft", "energy_above_hull_meV_per_atom": 53, "magnetic_order": "ferromagnetic"}, "notes_on_the_results": {"notes": ["The plasma frequency is 0.74 eV at 9° from [10−1], 0.67 along b and 0.47 at 8° from [101], with a root mean square of 0.64.", "The resistivity times λ is 124 × 10⁻¹⁶ Ω m² at 16° from [10−1], 138 along b and 294 along [101], with a harmonic mean of 161.", "The mean plasma frequency is 0.63 eV for the majority spin and 0.10 eV for the minority spin, which add in squares. In these sums the two spins have 0.37 and 0.02 states per eV and atom, with root-mean-square velocities of 1.17 and 0.87 × 10⁵ m/s. With one relaxation time, the current's spin polarisation is 95%, in favour of the majority spin.", "The remaining notes are on the crystal's structure and ground state.", "The crystal's relaxation moved far from the starting structure.", "The crystal's relaxation began in space group P-3m1 with 15 atoms in the primitive cell, and didn't keep that symmetry.", "The ground state's moments on plutonium are the spins alone, without the orbital moments that spin–orbit coupling brings. The real moments on plutonium, and their order, may be quite different, or they may vanish.", "The ground state's Fermi level lies about 0.3 eV below a gap of about 0.7 eV, with 1 hole between them for every 15 atoms.", "The crystal comes out as a metal with its U, which suits insulators: a U favours moments, and an order of charges or orbitals that would open a gap can be missed."]}, "run_times": {"this_property": ["r²SCAN+U single point with band energies, 14 runs (15 atoms, 256 k-points, spin-polarised): from 3.0 min (bands at 134 k-points) to 10 min (bands at 320 k-points) on 16 vCPUs, summing to 94 min.", "BoltzTraP2, band interpolation and Boltzmann transport, 5 runs (15 atoms, 5 bands): from 2 s (46 irreducible k-points) to 28 s (2,257 irreducible k-points) on 4 vCPUs (AMD EPYC), summing to 38 s.", "Together these used 25 vCPU-hours."]}}